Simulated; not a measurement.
{"formula": "C10H8N2O3S", "space_group": "P-1", "property": "orbital make-up of the electronic states", "method": {"name": "r²SCAN+rVV10, with Löwdin's projections of the states", "program": "our DFT code", "known_error": "In our tests on 61 crystals, our DFT code and VASP agreed within 0.05 eV on a centre and 1 point on a share nine times in ten, but another choice of orbitals often changes a share by 10 to 60% of itself, and typically moves a centre by 0.1 eV, or by 0.3 for an early metal's d and 0.7 for a metal's p."}, "notes": ["Our DFT code projects the states on free atoms' orbitals, made orthogonal by Löwdin's method, and our own script averages over energy, so counts and shares are approximate.", "A shell's centre is the mean energy of the middle 80% of its filled states, over all its element's atoms, and its marks are the means around their 10% and 90% points. Its count includes its share of the bonds, so a formally empty shell has one too.", "Energies are from the valence-band top, and states are counted down to −12 eV. A shell may have gaps between its marks, so its centre is a mean and needn't be a level. Weight in a distant band can pull a mark far out, and the centre too.", "The shares of the highest filled and the lowest empty state are means over any states that are degenerate with them. Those within 0.3 eV can differ, since a flatter band nearby can outweigh that state.", "The rest of the states lies in shells that aren't named, such as most elements' outer s, or in no orbital, as between the atoms.", "The remaining notes are on the crystal's structure and ground state.", "In a crystal of molecules, the gap in r²SCAN+rVV10 was typically 35 to 45% narrower than by G₀W₀ in our tests."], "caution": "Some of these results are doubtful; see the notes after them.", "values": {"filled_shells": {"C 2p": {"electrons_per_atom": 2.8, "centre_eV": -4.98, "lower_mark_eV": -10.1, "upper_mark_eV": -1.2}, "H 1s": {"electrons_per_atom": 0.7, "centre_eV": -6.05, "lower_mark_eV": -10.4, "upper_mark_eV": -3.3}, "O 2p": {"electrons_per_atom": 4.9, "centre_eV": -2.43, "lower_mark_eV": -6.0, "upper_mark_eV": -0.3}, "N 2p": {"electrons_per_atom": 3.6, "centre_eV": -5.04, "lower_mark_eV": -10.6, "upper_mark_eV": -0.8}, "S 3p": {"electrons_per_atom": 1.5, "centre_eV": -6.25, "lower_mark_eV": -10.4, "upper_mark_eV": -3.9}}, "shares_within_0.3_eV_of_the_valence_band_top_percent": {"O 2p": 71, "C 2p": 24, "N 2p": 3, "the rest": 1}, "shares_within_0.3_eV_of_the_conduction_band_bottom_percent": {"C 2p": 70, "N 2p": 24, "O 2p": 2, "the rest": 3}, "shares_of_the_highest_filled_state_percent": {"O 2p": 65, "C 2p": 31, "N 2p": 3, "the rest": 1}, "shares_of_the_lowest_empty_state_percent": {"C 2p": 71, "N 2p": 22, "O 2p": 2, "S 3p": 1, "the rest": 4}}, "structure": {"cell": {"a": 6.081, "b": 6.791, "c": 11.423, "alpha": 100.63, "beta": 99.64, "gamma": 96.6}, "sites": [["C", "2i", 0.0046, 0.2418, 0.0278], ["C", "2i", 0.1375, 0.7577, 0.8886], ["C", "2i", 0.2355, 0.81, 0.4441], ["C", "2i", 0.2855, 0.7499, 0.1257], ["C", "2i", 0.3516, 0.749, 0.2553], ["C", "2i", 0.3654, 0.7522, 0.9277], ["C", "2i", 0.4152, 0.3104, 0.5677], ["C", "2i", 0.4416, 0.7487, 0.0488], ["C", "2i", 0.427, 0.7503, 0.5011], ["C", "2i", 0.4531, 0.312, 0.6911], ["H", "2i", 0.0643, 0.8641, 0.2865], ["H", "2i", 0.1065, 0.8612, 0.4916], ["H", "2i", 0.1822, 0.2373, 0.0577], ["H", "2i", 0.2639, 0.3606, 0.5259], ["H", "2i", 0.3328, 0.3638, 0.745], ["H", "2i", 0.381, 0.2485, 0.9152], ["H", "2i", 0.48, 0.7535, 0.8642], ["H", "2i", 0.4522, 0.7525, 0.5972], ["O", "2i", 0.0797, 0.5853, 0.6623], ["O", "2i", 0.1346, 0.9533, 0.7135], ["O", "2i", 0.2184, 0.2372, 0.2673], ["N", "2i", 0.0654, 0.7538, 0.0878], ["N", "2i", 0.2045, 0.8092, 0.3256], ["S", "2i", 0.0222, 0.7636, 0.7357]], "relaxed_in": "r²SCAN+rVV10", "starting_structure": "a measured one from the Crystallography Open Database"}, "ground_state": {"method": "r²SCAN+rVV10", "program": "our DFT code", "energy_above_hull_meV_per_atom": 236, "magnetic_order": "none"}, "notes_on_the_results": {"notes": ["What a shell has below the lowest energy that is counted, as in the 2s bands of N, O and F, is left out, so its count can be short. That limit may run through a band here, so the marks and centres of C 2p, H 1s, N 2p and S 3p may depend on it.", "The remaining notes are on the crystal's structure and ground state.", "Its volume ends 6% smaller than in the measured structure from which it began. The calculation leaves out thermal and zero-point expansion."]}, "run_times": {"this_property": ["Our DFT code, r²SCAN+rVV10 single point with density of states (48 atoms, 60 k-points, 450-point k-mesh for the density of states): 84 s on 16 vCPUs (AMD EPYC)."]}}